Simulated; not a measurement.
{"formula": "Rb2CoPd2S4", "space_group": "Fmmm", "property": "orbital make-up of the electronic states", "method": {"name": "r²SCAN+rVV10, with Löwdin's projections of the states", "program": "our DFT code", "known_error": "In our tests on 61 crystals, our DFT code and VASP agreed within 0.05 eV on a centre and 1 point on a share nine times in ten, but another choice of orbitals often changes a share by 10 to 60% of itself, and typically moves a centre by 0.1 eV, or by 0.3 for an early metal's d and 0.7 for a metal's p."}, "notes": ["Our DFT code projects the states on free atoms' orbitals, made orthogonal by Löwdin's method, and our own script averages over energy, so counts and shares are approximate.", "A shell's centre is the mean energy of the middle 80% of its filled states, over all its element's atoms, and its marks are the means around their 10% and 90% points. Its count includes its share of the bonds, so a formally empty shell has one too.", "Energies are from the valence-band top, and states are counted down to −12 eV, or −17 for Rb 4p and S 3p. A shell may have gaps between its marks, so its centre is a mean and needn't be a level. Weight in a distant band can pull a mark far out, and the centre too.", "The shares of the highest filled and the lowest empty state are means over any states that are degenerate with them. Those within 0.3 eV can differ, since a flatter band nearby can outweigh that state.", "The rest of the states lies in shells that aren't named, such as most elements' outer s, or in no orbital, as between the atoms. Most metals' empty p shells aren't projected on, so their neighbours' counts and shares take in part of that weight.", "These states are calculated without spin–orbit coupling, which would split Rb 4p.", "The remaining notes are on the crystal's structure and ground state.", "r²SCAN's large moments can open a gap in a chalcogenide or pnictide of Fe, Co or Ni that is really a metal, as FeSe is, though a real gap may also be over twice as wide.", "r²SCAN+rVV10 can choose the wrong magnetic order, or give one to a crystal that really has none."], "values": {"filled_shells": {"Rb 4p": {"electrons_per_atom": 6.0, "centre_eV": -11.59, "lower_mark_eV": -11.8, "upper_mark_eV": -11.5}, "Co 3d": {"electrons_per_atom": 7.7, "centre_eV": -1.91, "lower_mark_eV": -4.5, "upper_mark_eV": -0.3}, "Pd 4d": {"electrons_per_atom": 8.9, "centre_eV": -3.21, "lower_mark_eV": -5.5, "upper_mark_eV": -1.4}, "S 3p": {"electrons_per_atom": 4.7, "centre_eV": -3.7, "lower_mark_eV": -5.8, "upper_mark_eV": -1.2}}, "shares_within_0.3_eV_of_the_valence_band_top_percent": {"Co 3d": 63, "S 3p": 16, "Pd 4d": 13, "the rest": 7}, "shares_within_0.3_eV_of_the_conduction_band_bottom_percent": {"S 3p": 43, "Pd 4d": 25, "Co 3d": 19, "the rest": 14}, "shares_of_the_highest_filled_state_percent": {"Co 3d": 65, "Pd 4d": 15, "S 3p": 13, "the rest": 7}, "shares_of_the_lowest_empty_state_percent": {"S 3p": 39, "Pd 4d": 27, "Co 3d": 14, "the rest": 19}}, "structure": {"cell": {"a": 6.238, "b": 10.057, "c": 13.486}, "sites": [["Rb", "8i", 0, 0, 0.34], ["Co", "4a", 0, 0, 0], ["Pd", "8e", 0.25, 0.25, 0], ["S", "16m", 0, 0.1606, 0.1124]], "relaxed_in": "r²SCAN+rVV10", "starting_structure": "a calculated one, made by putting other elements into a structure from the Materials Project or the Crystallography Open Database and relaxing it with the learned potential PET-OMat"}, "ground_state": {"method": "r²SCAN+rVV10", "program": "our DFT code", "energy_above_hull_meV_per_atom": 21, "magnetic_order": "antiferromagnetic"}, "notes_on_the_results": {"notes": ["The highest energy at which Rb 4p holds most of the states is −11.38 eV, and the next band begins 4.65 eV above that."]}, "run_times": {"this_property": ["Our DFT code, r²SCAN+rVV10 single point with density of states (18 atoms, 75 k-points, 600-point k-mesh for the density of states, spin-polarised): 87 s on 16 vCPUs (Intel Xeon)."]}}